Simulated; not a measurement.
{"series": "Core levels after a step on Si(100)-(2×1), with one OH and one H on each dimer, and every OH on the same side of the row: MoO₂Cl₂ loses one Cl after another, the first as it arrives from the gas", "what_changes": "the number of ligands already lost", "about": "These values are gathered from the members' own records, and the series may have further members that aren't given here. A pair of members is compared in the methods that have both. The methods disagree on it if two put it in opposite orders, each by more than any stated margin, and it's otherwise too close to tell if one is within that margin. Signs are counted likewise. A percentage is null where the mean size is within the margin. Agreement between methods doesn't show that they're right.", "quantities": [{"quantity": "Mo 3d5/2 binding energy from the clean face's vacuum level, in eV", "methods_and_checks": ["Plane-wave PAW DFT in VASP 6.6.1, as the difference of total energies with and without a core hole, corrected on a surface for the hole's periodic images. Each functional takes the same structure, which r²SCAN+rVV10 in our DFT code relaxed, mostly from a learned potential's proposal. Each element's binding energies are tied to one measured line, so the functionals' agreement on their size shows little, and it's their changes between members that test them. The runs have a frozen core, and on our test molecules r²SCAN's 2p shifts of Al, Si, P and S were on average 6 to 7% larger than all-electron PySCF's, by up to 0.6 eV, and some metals' were off by as large a share or more. A small shift whose initial- and final-state parts nearly cancel can be off by a larger one. A member with unlike atoms of an element gives the sort that its note names. Unless the quantity names an element, that atom can be of another element from one member to the next, as the one that binds comes first. Outside metals each face has its own zero, its vacuum level, so a change of binding energy between faces includes that of their potentials, and spectra wouldn't show it as it stands. Members can differ in their site and coverage, and their own records have the known errors."], "members": [{"member": "0", "note": "3d5/2 of Mo in ClMoO2, bonded to 2 O and Cl, and to O of the surface; its own record has a doubt; its sort is unchecked against measurements. Its energy was slow to settle, probably as electrons drifted into a level that the hole pulls down, so every functional's value may include some or all of that transfer.", "r²SCAN": 236.22, "HSE06": 237.07, "PBEsol": 235.7}, {"member": "1", "note": "3d5/2 of Mo in MoO2, bonded to 2 O, and to 2 O of the surface; its own record has a doubt; its sort is unchecked against measurements. Its energy was slow to settle, probably as electrons drifted into a level that the hole pulls down, so every functional's value may include some or all of that transfer.", "r²SCAN": 236.13, "HSE06": 236.95, "PBEsol": 235.69}], "agreement": {"margin": 0.1, "all methods": {"on_each_member's_sign": {"agree": 2, "disagree": 0}, "on_each_pair's_order": {"agree": 0, "disagree": 0, "too_close_to_tell": 1}}, "HSE06 against r²SCAN": {"on_each_member's_sign": {"agree": 2, "disagree": 0}, "on_each_pair's_order": {"agree": 0, "disagree": 0, "too_close_to_tell": 1}, "mean_difference": 0.835, "mean_absolute_difference_as_percent_of_the_mean_size": 0.4, "mean_absolute_difference_in_changes_between_members_as_percent_of_their_mean_size": null}, "PBEsol against r²SCAN": {"on_each_member's_sign": {"agree": 2, "disagree": 0}, "on_each_pair's_order": {"agree": 0, "disagree": 0, "too_close_to_tell": 1}, "mean_difference": -0.48, "mean_absolute_difference_as_percent_of_the_mean_size": 0.2, "mean_absolute_difference_in_changes_between_members_as_percent_of_their_mean_size": null}}}, {"quantity": "O 1s binding energy from the clean face's vacuum level, in eV", "methods_and_checks": ["Plane-wave PAW DFT in VASP 6.6.1, as the difference of total energies with and without a core hole, corrected on a surface for the hole's periodic images. Each functional takes the same structure, which r²SCAN+rVV10 in our DFT code relaxed, mostly from a learned potential's proposal. Each element's binding energies are tied to one measured line, so the functionals' agreement on their size shows little, and it's their changes between members that test them. The runs have a frozen core, and on our test molecules r²SCAN's 2p shifts of Al, Si, P and S were on average 6 to 7% larger than all-electron PySCF's, by up to 0.6 eV, and some metals' were off by as large a share or more. A small shift whose initial- and final-state parts nearly cancel can be off by a larger one. A member with unlike atoms of an element gives the sort that its note names. Unless the quantity names an element, that atom can be of another element from one member to the next, as the one that binds comes first. Outside metals each face has its own zero, its vacuum level, so a change of binding energy between faces includes that of their potentials, and spectra wouldn't show it as it stands. Members can differ in their site and coverage, and their own records have the known errors."], "members": [{"member": "0", "note": "1s of O in ClMoO2, bonded to Mo; its own record has a doubt; its sort is unchecked against measurements. Its energy was slow to settle, probably as electrons drifted into a level that the hole pulls down, so every functional's value may include some or all of that transfer.", "r²SCAN": 535.3, "HSE06": 535.45, "PBEsol": 535.39}, {"member": "1", "note": "1s of O in MoO2, bonded to Mo; its own record has a doubt; its sort is unchecked against measurements. Its energy was slow to settle, probably as electrons drifted into a level that the hole pulls down, so every functional's value may include some or all of that transfer.", "r²SCAN": 535.15, "HSE06": 535.27, "PBEsol": 535.19}], "agreement": {"margin": 0.1, "all methods": {"on_each_member's_sign": {"agree": 2, "disagree": 0}, "on_each_pair's_order": {"agree": 1, "disagree": 0}}, "HSE06 against r²SCAN": {"on_each_member's_sign": {"agree": 2, "disagree": 0}, "on_each_pair's_order": {"agree": 1, "disagree": 0}, "mean_difference": 0.135, "mean_absolute_difference_as_percent_of_the_mean_size": 0.0, "mean_absolute_difference_in_changes_between_members_as_percent_of_their_mean_size": 20.0}, "PBEsol against r²SCAN": {"on_each_member's_sign": {"agree": 2, "disagree": 0}, "on_each_pair's_order": {"agree": 1, "disagree": 0}, "mean_difference": 0.065, "mean_absolute_difference_as_percent_of_the_mean_size": 0.0, "mean_absolute_difference_in_changes_between_members_as_percent_of_their_mean_size": 33.3}}}]}